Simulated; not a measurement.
{"formula": "Pd9Ag2Sn", "space_group": "P4/mmm", "property": "relaxed structure and formation energy", "method": {"name": "r²SCAN", "program": "dft", "known_error": "On alloys and other crystals with few anions or none in our tests, it missed measured formation enthalpies by 0.05 eV per atom and volumes by 1.5% on average. Its competing phases and elements may have used any of our builds. Put on one zero, their energies agreed within 0.13 meV per atom in nine of ten, but about one magnetic run in fifty ended in another state."}, "notes": ["A learned potential took the relaxation's first steps, and DFT finished it. No distortion of lower symmetry was looked for, except any that an order of spins or orbitals brings, so the crystal may be unstable against one.", "The values with spin–orbit coupling rest on a further run, with no atom moved. All the others leave it out.", "The hull is built from a list of measured and predicted phases of these elements, in the same method. Most of those were relaxed by a learned potential and then loosely by DFT, which in a few left the potential's cell as it was.", "In our tests the cohesive energies of 22 transition metals missed by 0.4 eV per atom on average, and a compound carries its elements' errors in proportion.", "The states at the Fermi level are averaged over about 0.1 eV.", "A label such as Pd1 counts that element's sites, in the structure's order.", "The formation energy is relative to fcc Pd (ferromagnetic in r²SCAN, unlike the real metal; the moments lower that metal by about 10 meV per Pd atom), fcc Ag and grey Sn.", "Our list of phases has no other structure of this formula, so none was compared.", "r²SCAN puts grey tin, the reference for Sn, about 0.1 eV per atom too far below white tin, the metal (against the real difference in Mehl et al., arXiv:2010.07168). So a metal's formation energy can be about 0.1 eV too high for each Sn atom, as our fit to measured intermetallics also finds, with a wide scatter. That changes its energy above the hull only where elemental Sn is a competing phase."], "structure": {"cell": {"a": 4.015, "c": 11.627}, "sites": [["Pd", "1a", 0, 0, 0], ["Pd", "2e", 0, 0.5, 0.5], ["Pd", "2g", 0, 0, 0.3338], ["Pd", "4i", 0, 0.5, 0.1658], ["Ag", "2h", 0.5, 0.5, 0.3341], ["Sn", "1c", 0.5, 0.5, 0]], "relaxed_in": "r²SCAN", "before_relaxation": {"source": "a calculated one from the Alexandria database", "space_group": "P4/mmm", "cell": {"a": 4.032, "c": 11.902}, "sites": [["Pd", "1a", 0, 0, 0], ["Pd", "2e", 0, 0.5, 0.5], ["Pd", "2g", 0, 0, 0.3338], ["Pd", "4i", 0, 0.5, 0.1661], ["Ag", "2h", 0.5, 0.5, 0.3342], ["Sn", "1c", 0.5, 0.5, 0]]}}, "values": {"formation_energy_eV_per_atom": -0.182, "energy_above_hull_meV_per_atom": 25, "cohesive_energy_eV_per_atom": 4.01, "band_gap_eV": 0.0, "states_at_fermi_level_per_eV_per_atom": 0.85, "unenhanced_sommerfeld_coefficient_mJ_per_K2_per_mol_of_atoms": 2.0, "density_g_per_cm3": 11.45, "volume_Å3_per_atom": 15.62, "magnetic_order": "none", "formation_energy_with_spin_orbit_eV_per_atom": -0.18, "band_gap_with_spin_orbit_eV": 0.0, "states_at_fermi_level_with_spin_orbit_per_eV_per_atom": 0.83, "dimensions_of_bonding": 3, "is_polar": false, "nearest_neighbours_Å": {"Pd–Ag": 2.78, "Pd–Pd": 2.78, "Pd–Sn": 2.78}, "neighbours": {"Pd1": "8 Pd at 2.78 Å and 4 Sn at 2.84 Å [cuboctahedron]", "Pd2": "4 Ag at 2.78 Å and 8 Pd (4 at 2.79 and 4 at 2.84 Å) [cuboctahedron]", "Pd3": "8 Pd (4 at 2.79 and 4 at 2.80 Å) and 4 Ag at 2.84 Å [cuboctahedron]", "Pd4": "8 Pd (2 at 2.78, 2 at 2.80 and 4 at 2.84 Å), 2 Sn at 2.78 Å and 2 Ag at 2.80 Å [cuboctahedron]", "Ag": "12 Pd (4 at 2.78, 4 at 2.80 and 4 at 2.84 Å) [cuboctahedron]", "Sn": "12 Pd (8 at 2.78 and 4 at 2.84 Å) [cuboctahedron]"}, "shortest_distances_of_other_pairs_Å": {"Ag–Ag": 3.86, "Ag–Sn": 3.88}, "lowest_mixture_of_other_formulas": [{"formula": "Pd13Sn2", "space_group": "P-1", "share_of_atoms": 0.625, "formation_energy_eV_per_atom": -0.291, "structure_is_from": "OQMD"}, {"formula": "PdAg", "space_group": "R-3m", "share_of_atoms": 0.333, "formation_energy_eV_per_atom": -0.076, "structure_is_from": "the Materials Project"}, {"formula": "Pd", "share_of_atoms": 0.042}], "energy_above_that_mixture_meV_per_atom": 25}, "notes_on_the_results": {"notes": ["No lower state came from starting with parallel or opposed spins. The first, coarse run had moments, which died in the relaxation."]}, "run_times": {"relaxation_and_ground_state": ["The learned potential PET-MAD, first guess at the structure, which DFT may not use (12 atoms): 13 s on 4 vCPUs (Intel Xeon).", "r²SCAN single point, 15 runs (12 atoms): from 14 s (196 k-points, light settings) to 54 s (243 k-points, spin-polarised, light settings) on 4 vCPUs (Intel Xeon), summing to 8.9 min.", "r²SCAN single point, 7 runs (spin-polarised, light settings): from 13 s (24 atoms, 98 k-points) to 30 s (24 atoms, 100 k-points) on 16 vCPUs, summing to 2.2 min.", "r²SCAN relaxation, 2 runs (12 atoms, 196 k-points, spin-polarised): 15 s (5 steps) and 30 s (6 steps) on 16 vCPUs.", "r²SCAN single point with band energies (12 atoms, 256 k-points, bands at 115 k-points): 16 s on 16 vCPUs (Intel Xeon).", "r²SCAN single point with density of states (12 atoms, 147 k-points, 1,176-point k-mesh for the density of states): 11 s on 16 vCPUs (AMD EPYC).", "r²SCAN+SOC single point with density of states (12 atoms, 147 k-points, 1,176-point k-mesh for the density of states): 1.9 min on 16 vCPUs (Intel Xeon).", "Together these used 2.0 vCPU-hours."]}}